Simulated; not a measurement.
{"material": "amorphous Ge₅Se₆₃Te₃₂", "nominal_atomic_percent": {"Ge": 5.0, "Se": 63.0, "Te": 32.0}, "how_its_cells_were_made": "A learned potential (a NEP) cooled 6 melts of about 100 atoms (starting temperature 1200 K) at 0.7 K/ps, under 0.3 GPa, and another, PET-MAD, annealed them. VASP, in r²SCAN+rVV10 without spin, then relaxed each glass's atoms and volume at 0 K. The melts were cooled under a load, which was chosen to bring six trial glasses near their measured densities. So fast a quench leaves more disorder than a real glass has, and the composition may really crystallise or unmix.", "cell": "Number 3 of 6. One cell's values scatter about the glass's.", "atoms_in_the_cell": {"Ge": 5, "Se": 63, "Te": 32}, "structure": {"method": "A learned potential's quench, last relaxed in r²SCAN+rVV10 by our DFT code.", "cubic_cell_side_angstrom": 14.856, "positions_angstrom": {"Ge": [[1.96, 3.76, 4.83], [14.07, 11.61, 11.51], [4.85, 2.79, 5.58], [1.56, 6.08, 10.67], [0.6, 4.29, 1.35]], "Se": [[11.19, 3.45, 10.66], [2.73, 8.16, 10.14], [3.12, 13.23, 8.0], [5.65, 1.04, 7.04], [8.9, 11.04, 11.33], [7.0, 5.64, 5.79], [14.45, 7.38, 7.61], [10.01, 6.07, 0.32], [12.48, 8.35, 2.68], [12.44, 3.53, 12.64], [1.54, 7.86, 6.35], [10.23, 9.68, 14.61], [4.76, 14.24, 1.7], [12.35, 12.96, 10.47], [10.02, 1.17, 3.63], [3.23, 1.87, 4.11], [1.96, 4.72, 14.31], [11.28, 9.76, 4.22], [4.67, 1.71, 13.6], [8.59, 13.4, 5.82], [12.44, 13.41, 5.57], [11.97, 6.96, 9.65], [13.3, 5.33, 1.06], [1.24, 12.52, 10.7], [14.48, 9.53, 10.43], [12.14, 9.59, 6.39], [14.84, 2.9, 5.76], [13.11, 9.71, 0.87], [4.41, 1.64, 1.09], [12.21, 4.14, 2.75], [13.62, 12.05, 13.77], [13.0, 8.01, 11.49], [2.71, 13.63, 2.64], [10.76, 11.19, 12.87], [2.19, 0.86, 10.69], [8.17, 10.11, 6.41], [13.87, 0.29, 8.17], [7.63, 13.8, 9.42], [0.31, 1.99, 1.94], [5.81, 12.75, 12.79], [3.05, 9.62, 3.84], [9.79, 7.86, 9.62], [0.73, 9.83, 1.04], [2.51, 11.37, 5.31], [4.82, 7.3, 9.27], [3.61, 12.63, 13.62], [6.62, 3.77, 4.28], [4.09, 8.17, 1.0], [10.79, 4.98, 6.3], [8.29, 0.8, 5.24], [1.47, 5.46, 3.28], [6.14, 5.47, 12.61], [2.54, 11.1, 12.18], [0.22, 5.41, 8.78], [8.6, 14.17, 0.63], [8.68, 1.6, 1.82], [3.33, 4.55, 10.88], [3.54, 4.63, 6.43], [0.87, 8.99, 3.26], [7.1, 12.34, 3.36], [13.75, 1.69, 10.09], [6.18, 9.17, 9.69], [9.09, 6.43, 5.31]], "Te": [[3.69, 8.31, 13.36], [0.24, 6.24, 12.95], [12.34, 14.1, 1.43], [6.16, 10.88, 7.78], [6.16, 4.54, 0.19], [5.26, 10.49, 1.46], [2.37, 10.0, 7.53], [7.94, 1.14, 10.74], [4.68, 13.8, 5.94], [2.47, 2.82, 9.12], [9.81, 13.66, 8.1], [9.17, 4.76, 11.7], [13.98, 13.11, 3.42], [10.05, 10.41, 9.16], [10.71, 14.75, 13.41], [8.12, 5.01, 9.17], [7.0, 10.9, 14.24], [6.22, 3.04, 9.61], [6.44, 8.0, 12.99], [7.81, 6.32, 1.51], [13.34, 14.78, 12.07], [10.86, 2.5, 14.42], [13.66, 11.65, 6.87], [4.19, 14.28, 10.08], [9.91, 12.78, 2.25], [12.72, 5.61, 4.86], [0.82, 0.87, 14.55], [7.07, 9.9, 4.08], [1.03, 12.98, 0.73], [1.12, 0.78, 6.82], [9.91, 7.51, 13.02], [7.23, 2.13, 13.59]]}}, "density": {"method": "The volume that VASP's r²SCAN+rVV10 gave after the learned potential's quench.", "known_error": "It was about 4% under the measured density in 32 chalcogenide glasses and films.", "g_per_cm3": 4.77}, "thermal_conductivity": {"method": "Calculated by the harmonic theory of Allen and Feldman, in r²SCAN+rVV10 without spin, by our plane-wave PAW DFT code. That relaxed the cell's atoms again at its volume, to 0.003 eV/Å, and found its force constants by perturbation theory, at 300 eV and Γ. They were interpolated to 4×4×4 wavevectors. The long-ranged forces of the Born charges are left out in this cell, where the filled and empty levels at that k-point, which may be a defect's, lie within 0.5 eV, and the levels there are smeared by 0.05 eV. A mode's diffusivity sums its couplings to the others by the heat flux, and we gave that sum's delta function a Gaussian's standard deviation of 0.3 meV, which is four spacings of the lower half of the modes. The modes have Bose–Einstein statistics, and the structure is frozen at every temperature. Anharmonicity, the long free paths of sound waves, any electrons' heat and a film's interfaces are left out.", "known_error": "It usually reads low, and it failed its check on changes. For about 35 chalcogenide glasses and films at room temperature, it gave a median of about 0.75 of the measured value, and 0.6 to 1.15 for eight in ten. Most bulk selenides read about 0.7, as did Ge₂Sb₂Te₅, the best-measured film, while one laboratory's films and two Te-rich glasses mostly read high. It followed the changes among bulk Ge–Ga–Se glasses, but among like tellurides it did worse than assuming none. Other temperatures are unchecked, and many such glasses soften or crystallise below 600 K.", "at_300_k_w_per_m_k": 0.133, "along_x_y_and_z_at_300_k_w_per_m_k": [0.13, 0.128, 0.141], "by_temperature_w_per_m_k": {"100 K": 0.125, "150 K": 0.13, "200 K": 0.132, "250 K": 0.132, "300 K": 0.133, "400 K": 0.133, "500 K": 0.134, "600 K": 0.134}}, "run_times": ["r²SCAN+rVV10 relaxation, perturbation theory and Allen–Feldman sums in our DFT code (100 atoms): 2,773 s on 16 vCPUs (AMD EPYC)."]}